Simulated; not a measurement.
{"formula": "SrAg2Al5", "space_group": "Immm", "property": "surface energy and work function", "of": {"face": "(1 0 0)", "termination": "SrAg2Al5, with SrAg2Al5 at 2.09 Å beneath it as cut"}, "method": {"name": "r²SCAN on a slab", "program": "dft", "known_error": "In our r²SCAN tests, work functions were 0.2 eV too low on average and up to 0.7 (37 faces of 16 crystals), and five elements' mean surface energies within 21% of measurement; compounds' are untested."}, "notes": ["The surface stress is rough: in our test on one face of a metal, it went from 0.8 to 1.9 N/m with the mesh and the thickness.", "The cut breaks 15.8 Al–Al (2.89 to 3.17 Å), 10.5 Ag–Al (2.73 Å), 10.5 Sr–Al (3.47 Å) and 5.3 Sr–Ag (3.28 Å) bonds per nm², for the two new faces together.", "The slab is bare and stoichiometric. A learned potential (PET-OMat) chose its cut and starting positions, from which r²SCAN relaxed it. A reconstruction may have been missed, and no other thickness was tried."], "structure": {"cell": {"a": 4.171, "b": 7.497, "c": 10.139}, "sites": [["Sr", "2a", 0, 0, 0], ["Ag", "4j", 0.5, 0, 0.2499], ["Al", "2d", 0.5, 0, 0.5], ["Al", "8l", 0, 0.1839, 0.3573]], "relaxed_in": "r²SCAN", "starting_structure": "a calculated one from the Open Quantum Materials Database", "slab": {"atoms": 40, "thickness_A": 10.4, "surface_cell": {"a": 7.5, "b": 10.14, "gamma": 90.0}}}, "values": {"surface_energy_J_per_m2": 0.96, "work_function_eV": 4.12, "tensile_surface_stress_averaged_over_directions_N_per_m": 1.7, "outer_atoms_move_out_from_slab_middle_A": {"Sr": 0.1, "Ag": 0.07, "Al": 0.01}}, "ground_state": {"method": "r²SCAN", "program": "dft", "energy_above_hull_meV_per_atom": 18, "magnetic_order": "none"}, "run_times": {"this_property": ["The learned potential PET-OMat, first guess at the structure, which DFT may not use (8 atoms): 5 s on 4 vCPUs (AMD EPYC).", "The learned potential PET-OMat, screening and relaxations of candidate slabs, 3 runs (at most 112 atoms): from 22 s (1 face) to 4.8 min (14 faces) on 16 vCPUs (AMD EPYC), summing to 5.7 min.", "r²SCAN relaxation in a fixed cell, 4 runs (cell with vacuum): from 19 s (32 atoms, 25 k-points, 5 steps) to 2.2 min (48 atoms, 30 k-points, 4 steps) on 16 vCPUs, summing to 4.5 min.", "r²SCAN single point, 8 runs: from 7 s (8 atoms, 1,536 k-points) to 2.9 min (48 atoms, 63 k-points, cell with vacuum) on 16 vCPUs, summing to 8.3 min.", "Together these used 4.9 vCPU-hours.", "These runs were for 4 cuts of its faces together."]}}